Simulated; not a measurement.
{"material": "amorphous Al₆₂Hf₂₆Ba₁₂ oxide", "family": "amorphous high-κ oxides", "design": {"base": "Al", "second": "Ba", "second_percent": 12, "third": "Hf", "third_percent": 26, "fourth": null, "fourth_percent": 0, "nitrogen": 0}, "nominal_atomic_percent": {"Al": 24.12, "Ba": 4.67, "Hf": 10.12, "O": 61.09}, "method": "One cell of this glass, which learned potentials quenched from the melt and DFT then relaxed. One cell's values scatter about the glass's. Springs kept the hot anions from pairing. So fast a quench leaves more disorder than a real glass has, and the composition may really crystallise or unmix. VASP then calculated the cells in r²SCAN+rVV10 at one k-point, without spin. A cell counts as relaxed if no force is over 0.15 eV/Å. A learned potential proposes how the ions follow a strain or a field, and directions in which it slides are pinned. That can leave one cell's modulus a fifth too high. The moduli are Voigt's averages, an upper bound. Neighbours are counted within 1.32 times the cation's usual distance to its three nearest anions, and their means are over the cations. The mean bond length averages each kind of bond's median. The formation energy is from the elements' crystals and molecules, whose runs had their own cutoff and k-meshes, with no correction. The electrons' responses are plain r²SCAN's. The spectrum is of independent electrons on a finer mesh, with the empty bands raised by HSE06's shift. Tauc's line is fitted where α is 30,000 to 200,000 per cm, and no gap is given where it ends well below the cells' lowest transitions. The index is at 633 nm, from ε∞ in a finite field, with that spectrum's dispersion.", "check_against_measurements": {"summary": "Against measurements on dense films and bulk glasses of oxides and oxynitrides, this method's mean error, and its root-mean-square error in a change, were: density 1% low and 5% (45 cases); Young's modulus 18% low and 21% (29 cases); index 1% high and 3% (34 cases); dielectric constant κ 3% low and 37% (76 cases); Tauc gap 13% low and 23% (31 cases, and 1 with no value). Over amorphous materials of all sorts, they were 1% high and 2% for 50 bond lengths, and 1% high and 13% for 53 coordination numbers. No formation energy or thermal conductivity was compared.", "properties": {"density": {"bar": "met", "least_change_taken_as_resolved": "12%"}, "Young's modulus": {"bar": "missed, with an error in a change of 21% (23% among films), against a bar of 11% and 64% for predicting no change", "least_change_taken_as_resolved": "26%"}, "refractive index": {"bar": "missed, with an error in a change of 4.1% among films, against a bar of 3.5% and 19% for predicting no change", "least_change_taken_as_resolved": "7%"}, "dielectric constant κ": {"bar": "missed, with an error in a change of 37% (45% among films), against a bar of 15% and 90% for predicting no change", "least_change_taken_as_resolved": "57%"}, "Tauc gap": {"bar": "missed, with an error in a change of 23%, against a bar of 9% and 39% for predicting no change", "least_change_taken_as_resolved": "26%"}, "mean bond length": {"bar": "missed, with an error in a change of 2.7% among films, against a bar of 2% and 22% for predicting no change", "least_change_taken_as_resolved": "4%"}, "mean coordination number": {"bar": "missed, with an error in a change of 13% (15% among films), against a bar of 10% and 69% for predicting no change", "least_change_taken_as_resolved": "17%"}}}, "atoms_in_the_cell": {"Al": 24, "Ba": 5, "Hf": 10, "O": 61}, "density_g_per_cm3": 5.448, "youngs_modulus_gpa": 130.207, "mean_coordination": 5.462, "mean_bond_length_angstrom": 2.094, "formation_energy_ev_per_atom": -3.391, "static_dielectric_constant": 11.585, "refractive_index": 1.813, "tauc_gap_ev": 5.553, "bulk_modulus_gpa": 106.895, "shear_modulus_gpa": 50.196, "electronic_dielectric_constant": 3.219, "hse06_gap_between_levels_at_gamma_ev": 5.233, "failures": [], "structure_from_the_learned_potential": {"cubic_cell_side_angstrom": 10.774, "positions_angstrom": {"Al": [[8.604, 0.924, 7.675], [9.382, 4.579, 6.981], [10.771, 2.178, 8.618], [8.834, 7.71, 1.982], [7.379, 8.851, 8.423], [7.976, 3.255, 2.218], [1.685, 7.429, 10.608], [1.254, 8.71, 4.397], [6.379, 8.22, 3.043], [3.322, 2.18, 7.994], [9.507, 6.338, 9.167], [10.063, 7.166, 6.112], [0.813, 9.919, 1.832], [3.167, 0.964, 2.173], [4.881, 4.15, 9.711], [3.41, 8.586, 2.437], [8.977, 10.294, 2.58], [10.116, 1.574, 0.546], [0.27, 10.047, 6.816], [8.905, 5.21, 3.78], [1.966, 2.881, 0.09], [6.428, 5.819, 0.88], [6.137, 0.574, 3.109], [5.582, 5.261, 3.688]], "Ba": [[5.863, 6.179, 6.894], [4.116, 10.131, 6.065], [0.226, 2.087, 4.729], [6.083, 0.547, 10.548], [1.969, 5.352, 8.075]], "Hf": [[3.621, 2.951, 4.867], [7.887, 9.712, 5.265], [3.032, 5.2, 1.671], [8.153, 3.712, 9.954], [2.386, 5.979, 4.746], [6.922, 2.603, 5.155], [10.061, 9.258, 9.818], [4.56, 8.034, 10.511], [0.066, 4.884, 1.43], [2.265, 10.72, 9.727]], "O": [[10.27, 6.204, 7.546], [7.444, 0.774, 6.355], [2.886, 8.064, 4.009], [9.628, 3.765, 2.883], [8.217, 8.554, 3.451], [5.484, 5.863, 10.102], [8.524, 2.246, 0.777], [7.358, 10.628, 1.976], [6.126, 9.798, 4.176], [2.481, 10.11, 2.461], [10.657, 0.58, 9.955], [8.566, 3.349, 5.965], [7.194, 7.267, 1.484], [9.095, 0.144, 4.258], [9.371, 9.093, 0.998], [10.331, 0.877, 7.173], [5.918, 8.809, 9.329], [7.363, 4.385, 0.983], [5.223, 1.465, 4.721], [10.463, 0.545, 1.939], [6.958, 8.637, 6.756], [7.287, 4.54, 3.545], [8.368, 10.294, 8.747], [5.507, 4.054, 5.266], [1.833, 2.178, 9.026], [2.959, 7.37, 1.214], [5.059, 8.616, 1.905], [3.494, 6.435, 6.281], [9.688, 8.907, 6.313], [3.019, 7.483, 9.411], [6.281, 3.12, 9.691], [1.166, 9.246, 0.23], [3.527, 3.843, 0.034], [1.965, 4.164, 5.431], [1.509, 5.654, 0.167], [1.698, 3.607, 1.718], [3.744, 9.806, 10.666], [4.864, 0.975, 1.991], [8.882, 2.211, 8.814], [1.403, 10.052, 5.51], [0.112, 7.412, 9.76], [0.806, 7.24, 5.3], [10.75, 3.626, 7.611], [5.101, 5.511, 1.929], [7.258, 2.04, 3.289], [8.558, 7.826, 9.179], [3.831, 0.6, 8.584], [2.658, 1.904, 3.538], [5.948, 6.906, 4.177], [4.121, 3.738, 8.175], [9.504, 5.278, 10.599], [9.13, 5.829, 5.401], [0.14, 8.933, 3.077], [3.756, 4.796, 3.67], [0.958, 9.672, 8.388], [2.317, 1.218, 0.616], [8.247, 5.031, 8.351], [2.974, 1.824, 6.353], [9.577, 6.247, 2.502], [0.132, 3.042, 10.681], [1.423, 5.796, 2.813]]}}, "structure_relaxed_by_dft": {"cubic_cell_side_angstrom": 10.767, "positions_angstrom": {"Al": [[8.601, 0.929, 7.66], [9.38, 4.573, 6.977], [10.761, 2.168, 8.614], [8.835, 7.708, 1.984], [7.376, 8.85, 8.415], [7.973, 3.238, 2.207], [1.684, 7.428, 10.6], [1.248, 8.696, 4.39], [6.378, 8.227, 3.037], [3.307, 2.18, 7.986], [9.499, 6.332, 9.164], [10.053, 7.158, 6.109], [0.81, 9.908, 1.827], [3.158, 0.969, 2.169], [4.876, 4.155, 9.7], [3.408, 8.586, 2.429], [8.972, 10.294, 2.574], [10.11, 1.569, 0.544], [0.268, 10.036, 6.812], [8.894, 5.196, 3.774], [1.963, 2.883, 0.092], [6.429, 5.814, 0.88], [6.135, 0.575, 3.103], [5.581, 5.261, 3.698]], "Ba": [[5.862, 6.179, 6.9], [4.101, 10.117, 6.044], [0.231, 2.078, 4.73], [6.076, 0.546, 10.538], [1.959, 5.363, 8.08]], "Hf": [[3.624, 2.957, 4.871], [7.883, 9.705, 5.261], [3.037, 5.201, 1.667], [8.149, 3.71, 9.945], [2.393, 5.983, 4.748], [6.918, 2.617, 5.137], [10.049, 9.252, 9.808], [4.562, 8.034, 10.516], [0.074, 4.878, 1.434], [2.254, 10.717, 9.723]], "O": [[10.262, 6.198, 7.541], [7.443, 0.774, 6.339], [2.884, 8.057, 3.999], [9.617, 3.753, 2.88], [8.214, 8.549, 3.449], [5.478, 5.861, 10.103], [8.517, 2.236, 0.768], [7.347, 10.604, 1.969], [6.12, 9.801, 4.163], [2.478, 10.107, 2.456], [10.664, 0.581, 9.948], [8.564, 3.342, 5.966], [7.195, 7.261, 1.485], [9.099, 0.141, 4.254], [9.368, 9.091, 0.996], [10.331, 0.873, 7.172], [5.927, 8.803, 9.335], [7.355, 4.372, 0.982], [5.223, 1.481, 4.714], [10.458, 0.539, 1.933], [6.953, 8.632, 6.747], [7.276, 4.514, 3.55], [8.372, 10.289, 8.734], [5.495, 4.067, 5.272], [1.827, 2.178, 9.029], [2.953, 7.363, 1.218], [5.056, 8.6, 1.895], [3.49, 6.453, 6.293], [9.679, 8.899, 6.31], [3.023, 7.472, 9.417], [6.274, 3.125, 9.672], [1.164, 9.236, 0.227], [3.518, 3.851, 0.028], [1.963, 4.169, 5.436], [1.5, 5.655, 0.175], [1.706, 3.608, 1.722], [3.735, 9.803, 10.666], [4.857, 0.98, 1.99], [8.88, 2.2, 8.816], [1.396, 10.039, 5.501], [0.109, 7.403, 9.759], [0.801, 7.227, 5.293], [10.741, 3.624, 7.619], [5.107, 5.496, 1.933], [7.258, 2.027, 3.276], [8.558, 7.824, 9.163], [3.816, 0.598, 8.573], [2.663, 1.904, 3.541], [5.956, 6.908, 4.173], [4.107, 3.737, 8.167], [9.494, 5.269, 10.59], [9.122, 5.822, 5.394], [0.14, 8.914, 3.067], [3.759, 4.802, 3.676], [0.957, 9.654, 8.382], [2.316, 1.222, 0.617], [8.241, 5.031, 8.345], [2.958, 1.821, 6.346], [9.57, 6.238, 2.502], [0.131, 3.041, 10.69], [1.427, 5.793, 2.819]]}}, "run_times": ["melt and quench on the learned potential PET-MAD-S 1.6 (with VASP's single points, to correct its pressure), 6 runs (98 to 100 atoms): 2,876 to 5,854 s each on 4 vCPUs (AMD EPYC, Intel Xeon).", "r²SCAN+rVV10 relaxation in VASP, 6 runs (98 to 100 atoms): 191 to 1,172 s each on 16 vCPUs (AMD EPYC, Intel Xeon).", "r²SCAN response to a field in VASP, 4 runs (98 to 100 atoms): 1,277 to 1,869 s each on 16 vCPUs (AMD EPYC).", "r²SCAN+rVV10 force constants in VASP, 4 runs (98 to 100 atoms): 543 to 624 s each on 16 vCPUs (AMD EPYC).", "r²SCAN+rVV10 elastic constants in VASP, 6 runs (98 to 100 atoms): 809 to 1,422 s each on 16 vCPUs (AMD EPYC, Intel Xeon).", "HSE06 levels in VASP, 4 runs (98 to 100 atoms): 201 to 310 s each on 16 vCPUs (AMD EPYC).", "r²SCAN optical spectrum in VASP, 4 runs (98 to 100 atoms): 279 to 937 s each on 16 vCPUs (AMD EPYC)."]}